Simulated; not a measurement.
{"step": "Pt(cyclo[C(CH2)CHCHCHCH])* → Pt* + cyclo[C(CH2)CHCHCHCH]*", "face": "PtSi(011)", "about": "Part of a network of reactions for the thermal atomic layer deposition of PtSi on itself. The slab was cut from the crystal at rev-vdW-DF2's lattice (a = 5.657, b = 3.626, c = 5.967 Å), and is 8.2 Å thick, with its lowest 50% of atoms held and Si outermost. In rev-vdW-DF2 it had the lowest surface energy of 37 endings of 9 low-index faces that aren't polar, each in its smallest cell, at chemical potentials midway between those of the film's equilibria with its two neighbouring solids. In rev-vdW-DF2's tests of this slab with Cl, CO and an adatom, a finer k-mesh than the energies' moved an energy of adsorption by up to 0.02 eV (1.4%), and more held layers by 0.11 eV (9.7%), where the percentages are of those energies' mean size.", "method": "Plane-wave PAW DFT in our DFT code. rev-vdW-DF2 made the structures and vibrations, from starts that learned potentials proposed, and r²SCAN+rVV10, optB88-vdW and RPBE are single points on those structures. optB88-vdW is close kin to rev-vdW-DF2, so their agreement shows little, and RPBE has no dispersion, so it binds large fragments too weakly. A star marks what is adsorbed. Each fragment is alone in its cell on a clean face, where a film that grows is crowded and rough. Energies are electronic, with no zero-point energy unless they say so. The slab is Pt48Si48, with its lowest 48 atoms held, in a cell of 1.58 nm² by 25 Å, with a dipole correction. Its k-mesh is 2×2 shifted for structures and 2×2 shifted for energies, which are extrapolated from a Gaussian smearing of 0.2 eV. Each energy had a search for lower electronic states. rev-vdW-DF2's also tested for a magnet, and the other methods have spin only where it found one. Wavenumbers are with the slab held still, so by the reduced mass the stretch of a bond to one of its atoms is too low, by up to about half where that atom is much the lighter. Reactants and products are each at their lowest found, and apart, from runs that aren't among those timed here. Atoms count as bonded within 1.22 times the sum of their covalent radii plus 0.1 Å, and hollows of different stacking aren't told apart.", "search": "The learned potential PET-MAD began 32 scans, and refined the lowest, which it also tried at 24 other places. Another learned potential climbed from 32 copies of the lowest tops. DFT tried 3 of the lowest paths, and a lower one may exist. Moves between sites and conformers are taken to be faster than the step. One calculator jumped between all these structures, which is the likely cause of any warning on its trajectory's energy.", "known_errors": ["Against 15 barriers of small molecules on Ru, Rh, Ir and NiAl, derived from measurements (three are those of functionals that match molecular beams, one of them RPBE), the mean absolute error was 0.41 eV (46% of the mean size) in rev-vdW-DF2, 0.50 (55%) in r²SCAN+rVV10, 0.35 (39%) in optB88-vdW and 0.16 (18%) in RPBE. On average rev-vdW-DF2 put the 7 from the gas 0.56 eV (77%) too low, the 5 splittings on the surface 0.29 eV (31%) too low and the 3 recombinations 0.28 eV (22%) too high. In rev-vdW-DF2, 29 differences between them of over 0.2 eV (0.87 on average) were 58% off, and 86% had the right sign. So rev-vdW-DF2 missed our pass mark (0.2 eV and 25%, with differences under 50% off and 85% right in sign). RPBE met it. Trends between faces are barely tested. No measured case had a halogen, a precursor or a large ligand, or was on Mo or a silicide.", "In all 26 whole reactions that were checked against tabulated enthalpies (of metal halides, carbonyls and RuO₄), all four methods put the way from the gaseous precursor to the film too far uphill, by a mean 1.6 to 1.9 eV a molecule (47% to 57% of the mean size). Their spread doesn't show this error, and how it's shared among the steps is unknown.", "A random 162 steps were searched again on PET-MAD alone, about three times as hard and from another seed. In rev-vdW-DF2 its top was over 0.1 eV lower (about 14% of a typical barrier) in 24, and that much higher in 11. Only 10 of the lower ones were converged saddles that lead to the products, and those were at most 0.5 eV lower.", "As a test of the program alone, VASP made r²SCAN+rVV10 single points on the same structures for 1099 steps of smaller fragments without spin. Its barriers differed from our DFT code's by a mean 0.004 eV (0.6% of their mean size), and by at most 0.03."], "outcome": "The top is a saddle that was converged on DFT's forces, with a negative curvature along its mode. DFT relaxations from its two sides gave the structures before and after it. Those could stop at 0.05 eV/Å, so either may be a shelf and no true minimum.", "top_above_the_reactants_eV": {"rev-vdW-DF2": 0.62, "r²SCAN+rVV10": 0.62, "optB88-vdW": 0.5, "RPBE": 0.32, "range": "0.30 eV, 58% of their mean size (0.12 eV without RPBE)"}, "reaction_energy_eV": {"rev-vdW-DF2": 0.49, "r²SCAN+rVV10": 0.54, "optB88-vdW": 0.44, "RPBE": 0.5, "range": "0.10 eV, 20% of their mean size (0.10 eV without RPBE)", "signs": "agree"}, "rates": {"about": "By transition-state theory, at kT/h over the highest in free energy of the top and the two sides, with no tunnelling, diffusion or count of equivalent paths. Where two fragments meet, a constant is per site, and is to be multiplied by both coverages. The adsorbate's atoms vibrate harmonically on a rigid slab, with imaginary modes and those under 50 cm⁻¹ raised to that, which understates the entropy of what is loosely bound.", "°C": [200, 300, 400], "forward": {"rev-vdW-DF2_zero_point_change_to_the_top_eV": 0.0, "rev-vdW-DF2_prefactor_over_the_top_at_300_°C_per_s": "3.9e+12", "log10_rate_constant_per_s": {"rev-vdW-DF2": [6.0, 7.2, 8.0], "r²SCAN+rVV10": [6.0, 7.1, 7.9], "optB88-vdW": [7.3, 8.2, 8.9], "RPBE": [7.4, 8.4, 9.2], "range": [1.4, 1.3, 1.3], "range_without_RPBE": [1.3, 1.1, 1.0]}}, "backward": {"rev-vdW-DF2_zero_point_change_to_the_top_eV": -0.03, "rev-vdW-DF2_prefactor_over_the_top_at_300_°C_per_s": "3.4e+12", "log10_rate_constant_per_s": {"rev-vdW-DF2": [11.5, 11.7, 11.9], "r²SCAN+rVV10": [12.0, 12.1, 12.2], "optB88-vdW": [12.2, 12.3, 12.3], "RPBE": [13.0, 13.1, 13.1], "range": [1.5, 1.4, 1.2], "range_without_RPBE": [0.7, 0.6, 0.4]}}}, "in_rev-vdW-DF2": {"apart": {"Pt(cyclo[C(CH2)CHCHCHCH])*": "Pt to 4 Pt and 2 Si; C to 1 Si (×2)", "Pt*": "Pt to 4 Pt and 2 Si", "cyclo[C(CH2)CHCHCHCH]*": "C to 1 Si (×2)"}, "along_the_path": {"before": {"eV_against_the_top_on_the_structures_mesh": -0.07, "parting_Pt1–C8_Å": 2.32, "bonded": "Pt to 2 Pt and 2 Si; C to 1 Si (×2)"}, "top": {"eV_against_the_top_on_the_structures_mesh": 0.0, "parting_Pt1–C8_Å": 3.01, "bonded": "Pt to 2 Pt and 2 Si; C to 1 Si (×2)"}, "after": {"eV_against_the_top_on_the_structures_mesh": -0.06, "parting_Pt1–C8_Å": 3.69, "bonded": "Pt to 1 Pt and 2 Si; C to 1 Si (×2)"}}, "at_the_top": {"bonds_to_the_slab_Å": {"Pt1–Si(s)": [2.28, 2.29], "Pt1–Pt(s)": [2.87, 2.95], "C2–Si(s)": [1.93], "C12–Si(s)": [1.96]}, "own_bonds_Å": {"C2–C5": 1.49, "C5–C6": 1.38, "C6–C8": 1.44, "C8–C10": 1.37, "C5–C12": 1.51, "C10–C12": 1.49}, "bader_charge_e": -1.93, "bader_charges_e": {"Pt1": -0.84, "C2": -0.6, "C5": -0.04, "C6": -0.03, "C8": -0.04, "C10": -0.05, "C12": -0.58}, "work_function_eV": {"clean": 5.07, "with_it": 4.68}, "d_band_centre_of_the_bonded_atoms_when_clean_eV": -3.4, "largest_move_of_a_slab_atom_Å": 0.14, "wavenumbers_cm-1": "16 58 92 116 122 133 146 218 326 356 530 572 616 655 707 725 798 832 864 876 922 967 1001 1040 1074 1085 1142 1205 1254 1349 1388 1435 1520 2957 2960 2966 3011 3108 3133", "structure_Å": "Pt1 0.00 0.00 1.37; C2 4.28 -4.12 1.84; H3 5.34 -4.32 2.08; H4 3.65 -4.81 2.42; C5 3.87 -2.71 2.05; C6 2.62 -2.28 2.44; H7 1.77 -2.94 2.63; C8 2.62 -0.85 2.59; H9 1.77 -0.26 2.99; C10 3.85 -0.35 2.28; H11 4.16 0.69 2.30; C12 4.72 -1.47 1.85; H13 5.72 -1.50 2.32; Pt(s) 1.13 -0.34 -1.25; Pt(s) -1.65 0.55 -1.01; Si(s) 0.38 1.77 -0.03; Si(s) -0.90 -1.61 0.04; Si(s) 4.00 -4.50 -0.04; Si(s) 5.12 -1.26 -0.06"}}, "notes": ["In RPBE the top lies below the reactants or the products, so the barrier is only the rise to the higher of those."], "doubts": ["Some of these results are doubtful; see the notes after them."], "notes_on_the_results": {"doubts": ["On a rigid slab the saddle has no imaginary mode, so its lowest one is left out of the rates."]}, "run_times": ["a search for a fragment's poses with the learned potential PET-MAD (109 atoms): 1,222 s on 16 vCPUs (Intel Xeon).", "a search for a step's saddles with the learned potential PET-MAD (109 atoms): 2,406 s on 16 vCPUs (AMD EPYC).", "rev-vdW-DF2 search for a saddle and its ends in our DFT code, with the learned potential PET-MAD choosing the steps, 2 runs (109 atoms): 734 to 1,934 s each on 16 vCPUs (AMD EPYC, Intel Xeon).", "rev-vdW-DF2 relaxation of a slab in our DFT code (96 atoms): 43 s on 16 vCPUs (AMD EPYC).", "rev-vdW-DF2 single point on a slab in our DFT code, with a search for lower electronic states, 3 runs (96 to 109 atoms): 25 to 375 s each on 16 vCPUs (AMD EPYC, Intel Xeon).", "r²SCAN+rVV10 single point on a slab in our DFT code, with a search for lower electronic states, 2 runs (96 to 109 atoms): 137 to 234 s each on 16 vCPUs (AMD EPYC, Intel Xeon).", "optB88-vdW single point on a slab in our DFT code, with a search for lower electronic states, 2 runs (96 to 109 atoms): 42 to 166 s each on 16 vCPUs (AMD EPYC, Intel Xeon).", "RPBE single point on a slab in our DFT code, with a search for lower electronic states, 2 runs (96 to 109 atoms): 25 to 49 s each on 16 vCPUs (AMD EPYC, Intel Xeon).", "searches for saddles and their ends with a learned potential, and not DFT (109 atoms): 27 s on one shared H100.", "rev-vdW-DF2 force constants of an adsorbate by finite differences in our DFT code, 3 runs (109 atoms): 719 to 2,625 s each on 16 vCPUs (Intel Xeon)."]}